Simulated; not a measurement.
{"formula": "Sr2V2O7", "space_group": "C2/m", "property": "point defect", "of": {"defect": "Si on V's site"}, "method": {"name": "r²SCAN supercell at one k-point, searched from several starting structures in PBEsol, relaxed in VASP, given its energies by single points in our DFT code, corrected for its size, and set against HSE06's band edges", "program": "VASP 6.6.1 for the supercells' structures, with our DFT code for their energies, our DFT code for the band edges and the permittivity, and pydefect 0.10.1 for the correction", "known_error": "Twenty-four acceptors' levels were 0.26 eV from measured ones on average, and mostly too deep; formation energies were 0.5 eV off for Schottky and Frenkel pairs, nearly all in halides, and a like calculation of neutral oxygen vacancies was 0.8 eV off. All those tests but the oxygen vacancies' had VASP's energies for the supercells, and not our DFT code's. The cells weren't relaxed again in our DFT code, which would usually change the energies only slightly. A capture's relaxation and emission peak are more sensitive to that."}, "notes": ["Charges from +1 to −1 were calculated, in a supercell of 55 atoms whose images lie 9.7 Å apart. There, at one mean-value k-point, away from Γ, VASP relaxed eleven defect structures with PBEsol, and then, with r²SCAN, the best at each charge that the defect held. A relaxation stops, often at its first step in the second functional, once it is predicted to gain under 4 meV more in the first or 8 meV in the second, and that gain is counted. One that runs out of steps may have up to 50 meV left. The size correction (after Kumagai and Oba) uses a static permittivity of 7.9 to 9.2 by axis.", "Each charge's spin was chosen at a k-point that splits degenerate levels, and in PBEsol unless another came close there, so a higher one may be the true one. Only the nearest neighbours are listed, so longer bonds may be left out. In such a compound of V, HSE06's gap may be too wide as well as too narrow, and the levels' depths err with it. The edges' error also passes into the formation energies of charged states, and of those with a shallow or localised carrier.", "The remaining notes are on the crystal's structure and ground state.", "In our tests on thirteen oxides of pentavalent V, the gap in r²SCAN was from 13% narrower than the measured one to 30% wider, and more often wider."], "caution": "Some of these results are doubtful; see the notes after them.", "values": {"host_band_gap_eV": 4.89, "stable_charges": [0, -1], "further_charges_may_be_stable": true, "transition_levels": [{"charges": "0/-1", "above_valence_band_eV": 1.75, "below_conduction_band_eV": 3.15}], "formation_energy_with_fermi_level_at_valence_band_top_eV": {"0": 2.32, "-1": 4.06}, "formation_energy_with_fermi_level_in_mid_gap_eV": 1.61, "growth_for_these_energies": {"favours_the_defect": "most", "chemical_potentials_from_elements_at_0_K_eV": {"Si": -6.86, "V": -6.24}, "in_equilibrium_with": ["O₂ gas at 1000 K and 1 bar", "solid Sr₃V₂O₈ from the Materials Project", "solid SiO₂ from the Materials Project"]}, "unpaired_electrons": {"0": 1, "-1": 0}, "capture_of_a_carrier": {"charge_before": 0, "captures": "electron", "zero_phonon_line_eV": 3.15, "relaxation_energy_eV": null, "mean_phonon_energy_meV": null, "huang_rhys_factor": null, "classical_barrier_to_nonradiative_capture_eV": null, "emission_peak_if_radiative_eV": null, "emission_width_at_300_K_eV": null}}, "structure": {"cell": {"a": 7.604, "b": 9.711, "c": 4.994, "beta": 101.29}, "sites": [["Sr", "4g", 0, 0.3012, 0], ["V", "4i", 0.2186, 0, 0.4168], ["O", "2c", 0, 0, 0.5], ["O", "4i", 0.3717, 0, 0.7096], ["O", "8j", 0.2408, 0.143, 0.2331]], "relaxed_in": "r²SCAN", "starting_structure": "a calculated one from the Alexandria database"}, "ground_state": {"method": "r²SCAN", "program": "our DFT code", "energy_above_hull_meV_per_atom": 26, "magnetic_order": "none"}, "notes_on_the_results": {"notes": ["Aligned by the mean electrostatic potential, HSE06's valence-band top lies 0.70 eV below r²SCAN's, and its conduction-band bottom 0.53 eV above r²SCAN's, whose gap is 3.66 eV with the supercell's settings. Unless it is said below, a deep level stays put while those edges move, so its depth changes by that edge's shift.", "The formation energies and levels are from single points in our DFT code with r²SCAN, at the same k-point, on the structures that VASP relaxed: the perfect cell's and the defect's at charges of +1, 0 and −1. The elements' energies are our DFT code's too, as the chemical potentials are. The structures, the spins, the orbitals that decide which states count and the relaxation that follows a capture are VASP's. So are r²SCAN's own gap and band edges above, and the energy by which the perfect crystal traps a carrier, which therefore compares only roughly with the energies here.", "At a charge of −1, it has 4 O at 1.62 to 1.73 Å, where V had 4 O at 1.68 to 1.79 Å. At a charge of 0, with one unpaired electron and 80% of the atoms' spin on two O, it has 4 O at 1.60 to 1.66 Å, where V had 4 O at 1.68 to 1.79 Å. At a charge of +1, with two unpaired electrons and 55% of the atoms' spin on three O, it has 4 O at 1.61 to 1.65 Å, where V had 4 O at 1.68 to 1.79 Å.", "At a charge of 0 the defect can capture an electron from the conduction-band bottom, which frees 3.15 eV. The energy that the atoms then give to phonons is too sensitive to the small forces that were left on the initial structure, so it isn't given, and nor is what follows from it. Any error in HSE06's gap passes into these energies. The electron is taken from its band's edge, though by this method it first traps itself in this crystal, by 0.61 eV, which would lower the zero-phonon line by as much.", "At a charge of +1, but for the move of the valence-band top to HSE06's, holes are bound hardly more deeply than in the perfect crystal, if at all, and may lie on the host. So that charge isn't counted. Whether a charge more positive than 0 is stable isn't known, since that turns on an energy that this method can't give.", "These numbers aren't settled, and are only for information. With the Fermi level at the valence-band top, the formation energy came out at 1.78 eV at a charge of +1. Counted from the valence-band top, the runs put the level (+1/0) at 0.54 eV.", "O₂ is taken as no richer than at 1000 K and 1 bar, and all else is at 0 K. With the Fermi level less than 0.83 eV below the conduction-band bottom its energy is below zero, so it would form until it had pushed the Fermi level back.", "The remaining notes are on the crystal's structure and ground state.", "The crystal lies 26 meV per atom above another structure of this formula, in space group P4_1."]}, "run_times": {"this_property": ["Our DFT code, r²SCAN single point (11 atoms, 48 k-points): 9 s on 4 vCPUs (AMD EPYC).", "Our DFT code, HSE06 single point with band energies (11 atoms, 36 k-points, bands at 4 k-points): 41 s on 16 vCPUs (AMD EPYC).", "Our DFT code, r²SCAN single point with band energies (11 atoms, 135 k-points, bands at 4 k-points): 10 s on 4 vCPUs (AMD EPYC).", "Our DFT code, r²SCAN DFPT Γ-point phonons, permittivity and Born charges with their ground state (11 atoms, 48 k-points, further k-points of its own for the field's response): 23 s on 16 vCPUs (AMD EPYC).", "pydefect, finite-size charge corrections, 13 runs: 2 to 3 s each on 4 vCPUs, summing to 27 s.", "Our DFT code, r²SCAN single point, 4 runs (55 atoms, 1 k-point): from 14 s (charged cell) to 67 s on 4 vCPUs (Intel Xeon), summing to 3.1 min.", "Its runs, timed or not, include those on the perfect crystal, and any on an element, but not those behind its hull of competing phases."]}}